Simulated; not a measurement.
{"property": "segregation of a dopant, solute or vacancy to a planar fault", "host": "Al", "host_structure": "fcc", "fault": "intrinsic stacking fault on (1 1 1)", "guest": "Os on a site of Al", "series": ["Guests on sites of Al at the intrinsic stacking fault on (1 1 1) in fcc Al"], "definition": "A segregation energy is that of the cell with the guest at a site, less that with it at the reference, 12.7 Å from the fault's middle. A negative one means that the fault binds the guest.", "method": "r²SCAN in VASP 6.6.1, with plane waves and PAW, in a fixed periodic cell of 132 sites, in which the faults lie 25 Å apart and the guest 9.8 Å from its images. The learned potential PET-MAD, which knows no charge, relaxed 15 starts, with the guest or its neighbours pushed off each site. r²SCAN relaxed every atom, from each ideal site, with no shake to break a start's symmetry. It took the PAW files Al and Os_sv_GW, and our own optimiser moved the atoms. Any Bader charges are critic2's, on VASP's grid, and any moments are within the PAW spheres. The plane waves had a cutoff of 400 eV, with Gaussian smearing of 0.2 eV, and energies are taken to zero width. It was relaxed on 4×4×1 k-points, and its energy is on 10×10×3. Each final structure was run with and without spin, on the coarser mesh, and the lower state kept. PBEsol and RPBE repeated the main sites as single points on r²SCAN's structures, at 400 and 400 eV. The structures were scaled by 1.007 for PBEsol and 1.018 for RPBE, which brings the pure host to that functional's own volume. There is no spin–orbit coupling, and no vibration or temperature. Neighbours are listed out to 3.44 Å, or to 1.22 times the nearest one's distance if that is more. The clean fault's and the perfect crystal's values are from smaller cells, with their own meshes and cutoffs.", "known_errors": "No segregation energy has been checked directly. The changes that they imply in an intrinsic fault's energy missed their check against four measured alloys of Cu and Ag, with 5 to 10% of solute: all fell, as measured, but the median error was 75% (8 mJ/m²), and the three of Cu fell too far. Wider or longer cells, or denser k-meshes, moved the energies of ten substitutional solutes in nonmagnetic elemental metals by 0.005 eV (5%) on average, and at most by 0.02. Larger cells weren't tried in compounds. A search with three times the starts and no symmetry changed one of 13 cases drawn at random, none of them an interstitial, by over 0.01 eV. That was Ni in TiN, by 0.06, which can leave its site in several directions. A metal's expansion is an estimate, corrected by the finer mesh's stress and a guessed stiffness, and can differ by 0.05 Å from its relaxed structure's. Any checks and tests that are quoted were made in another program, our DFT code, on like cells. On six nonmagnetic solutes in metals, the two programs' segregation energies differed on average by 0.005 eV (6%) in r²SCAN, and 0.006 (9%) in PBEsol and RPBE.", "doubts": ["Some of these results are doubtful; see the notes after them."], "segregation_energy_on_the_site_nearest_the_fault's_middle_eV": {"r2SCAN": 0.086, "PBEsol": 0.109, "RPBE": 0.109}, "agreement": "The methods agree on the sign. They span 0.023, or 23% of their mean size.", "lowest_site_near_the_fault": {"height_ang": -5.78, "segregation_energy_eV": {"r2SCAN": -0.088, "PBEsol": -0.095, "RPBE": -0.097}}, "sites": [{"height_ang": -1.17, "segregation_energy_eV": {"r2SCAN": 0.086, "PBEsol": 0.109, "RPBE": 0.109}, "r2SCAN": {"without_the_guest": {"stacking": "hexagonal", "neighbours_ang": "6 Al at 2.821, 3 Al at 2.832, 3 Al at 2.846"}, "neighbours_ang": "3 Al at 2.722, 6 Al at 2.754, 3 Al at 2.776", "move_off_the_site_ang": 0.02, "bader_charge_e": -4.6, "segregation_on_the_coarser_mesh_eV": 0.089}}, {"height_ang": -3.48, "segregation_energy_eV": {"r2SCAN": 0.144, "PBEsol": 0.157, "RPBE": 0.154}, "r2SCAN": {"without_the_guest": {"stacking": "cubic", "neighbours_ang": "3 Al at 2.816, 6 Al at 2.821, 3 Al at 2.832"}, "neighbours_ang": "3 Al at 2.726, 6 Al at 2.750, 3 Al at 2.773", "move_off_the_site_ang": 0.01, "bader_charge_e": -4.7, "segregation_on_the_coarser_mesh_eV": 0.158}}, {"height_ang": -5.78, "segregation_energy_eV": {"r2SCAN": -0.088, "PBEsol": -0.095, "RPBE": -0.097}, "r2SCAN": {"without_the_guest": {"stacking": "cubic", "neighbours_ang": "3 Al at 2.816, 9 Al at 2.821"}, "neighbours_ang": "3 Al at 2.715, 6 Al at 2.748, 3 Al at 2.765", "move_off_the_site_ang": 0.04, "bader_charge_e": -4.9, "segregation_on_the_coarser_mesh_eV": -0.074}}, {"height_ang": -10.39, "segregation_energy_eV": {"r2SCAN": -0.049}, "r2SCAN": {"without_the_guest": {"stacking": "cubic", "neighbours_ang": "12 Al at 2.822"}, "neighbours_ang": "6 Al at 2.742, 6 Al at 2.751", "move_off_the_site_ang": 0.01, "bader_charge_e": -4.8, "segregation_on_the_coarser_mesh_eV": -0.052}}, {"height_ang": -12.69, "role": "the reference", "stands_at_eV": 0.0, "r2SCAN": {"without_the_guest": {"stacking": "cubic", "neighbours_ang": "12 Al at 2.822"}, "neighbours_ang": "6 Al at 2.741, 6 Al at 2.751", "move_off_the_site_ang": 0.0, "bader_charge_e": -4.8}}], "change_in_the_fault's_energy_for_each_percent_of_those_sites_mJ_per_m2": {"about": "It's an estimate for dilute guests spread at random, with no segregation. One part sums the energies on the 6 atomic planes of Al nearest the fault, and is uncertain by about 6.8, from the reference alone. The other is from the clean fault's energies in our DFT code under biaxial strains of ±2%, as each per cent changes the lattice by −0.158%, taken as alike along all axes.", "r2SCAN": 6.6, "its_parts": {"from_the_sites": 6.6, "from_the_lattice": 0.0}}, "relaxation_volume_at_the_reference_from_the_cell's_pressure_r2SCAN_ang3": -7.5, "clean_fault_r2SCAN": {"energy_mJ_per_m2": 161, "expansion_along_the_normal_ang": 0.05, "volume_for_each_site_ang3": 15.9}, "perfect_crystal_r2SCAN": {"space_group": "Fm-3m (225)", "unstrained_cell_to_which_the_indices_refer": {"a_ang": 3.989, "b_ang": 3.989, "c_ang": 3.989, "alpha": 90.0, "beta": 90.0, "gamma": 90.0}, "bulk_modulus_at_fixed_shape_and_sites_GPa": 93}, "structures_r2SCAN": {"about": "The atoms are those nearest the guest, in Å from it, with z along the fault's normal.", "cell_ang": [[8.462, -4.885, 0.0], [0.0, 9.771, 0.0], [0.0, 0.0, 25.387]], "at_a_height_of_-1.17_ang": ["Os 0.000 0.000 0.000", "Al 1.378 0.796 -2.208", "Al 0.000 -1.592 -2.208", "Al -1.378 0.796 -2.208", "Al 1.350 2.400 0.021", "Al 2.754 -0.031 0.021", "Al -1.404 -2.370 0.021", "Al 1.404 -2.370 0.021", "Al -2.754 -0.031 0.021", "Al -1.350 2.400 0.021", "Al 1.381 0.797 2.273", "Al 0.000 -1.595 2.273", "Al -1.381 0.797 2.273", "Al -2.876 -1.661 -2.292", "Al 2.876 -1.661 -2.292", "Al 0.000 3.321 -2.292", "Al -2.872 -1.658 2.351", "Al 2.872 -1.658 2.351", "Al 0.000 3.316 2.351", "Al 0.000 0.000 4.608", "Al -1.411 -0.815 -4.535", "Al 0.000 1.630 -4.535", "Al 1.411 -0.815 -4.535", "Al 2.782 3.235 -2.263", "Al 4.193 0.791 -2.263", "Al -1.411 -4.027 -2.263", "Al 1.411 -4.027 -2.263", "Al -4.193 0.791 -2.263", "Al -2.782 3.235 -2.263", "Al 2.787 3.240 2.308"], "at_the_reference": ["Os 0.000 0.000 0.000", "Al 1.377 0.795 -2.234", "Al -1.377 -0.795 2.234", "Al 1.377 -0.795 2.234", "Al 0.000 -1.589 -2.234", "Al 0.000 1.589 2.234", "Al -1.377 0.795 -2.234", "Al 1.375 2.382 0.000", "Al 2.751 0.000 0.000", "Al -1.375 -2.382 0.000", "Al 1.375 -2.382 0.000", "Al -2.751 0.000 0.000", "Al -1.375 2.382 0.000", "Al 2.868 1.656 2.299", "Al -2.868 -1.656 -2.299", "Al 0.000 -3.311 2.299", "Al 2.868 -1.656 -2.299", "Al -2.868 1.656 2.299", "Al 0.000 3.311 -2.299", "Al 1.413 0.816 4.549", "Al -1.413 -0.816 -4.549", "Al 0.000 -1.632 4.549", "Al 1.413 -0.816 -4.549", "Al -1.413 0.816 4.549", "Al 0.000 1.632 -4.549", "Al -4.194 -0.794 2.281", "Al 2.785 3.235 -2.281", "Al -2.785 -3.235 2.281", "Al 4.194 0.794 -2.281", "Al -1.410 -4.029 -2.281"]}, "notes_on_the_results": {"doubts": ["The two farthest sites differ by 0.049 eV, or 34% of the largest energy near the fault, so the reference is that uncertain."]}, "run_times": ["r²SCAN relaxation of the perfect crystal, in VASP (1 atoms): 258 s on 16 vCPUs (AMD EPYC).", "r²SCAN relaxation of a fault, with single points of it and of the perfect crystal, in VASP (11 atoms): 968 s on 32 vCPUs (AMD EPYC).", "a search of a guest's sites and forms on the learned potential PET-MAD (132 atoms): 52 s on 16 vCPUs (AMD EPYC).", "r²SCAN runs of the wide cell without a guest, in VASP, 2 runs (132 atoms): 4,060 to 4,334 s each on 32 vCPUs (AMD EPYC).", "r²SCAN relaxation and single point of a guest at one site, in VASP, 5 runs (132 atoms): 3,231 to 10,415 s each on 32 vCPUs (AMD EPYC).", "PBEsol search for the perfect crystal's volume, in VASP (1 atoms): 50 s on 16 vCPUs (AMD EPYC).", "PBEsol single points on r²SCAN's structures, in VASP, 4 runs (132 atoms): 2,966 to 4,445 s each on 32 vCPUs (AMD EPYC).", "RPBE search for the perfect crystal's volume, in VASP (1 atoms): 55 s on 16 vCPUs (AMD EPYC).", "RPBE single points on r²SCAN's structures, in VASP, 4 runs (132 atoms): 2,612 to 4,847 s each on 32 vCPUs (AMD EPYC, Intel Xeon)."]}